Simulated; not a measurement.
{"formula": "K3Sr2NpSe6", "space_group": "C2/m", "property": "orbital make-up of the electronic states", "method": {"name": "r²SCAN+rVV10, with Löwdin's projections of the states", "program": "our DFT code", "known_error": "In our tests on 61 crystals, our DFT code and VASP agreed within 0.05 eV on a centre and 1 point on a share nine times in ten, but another choice of orbitals often changes a share by 10 to 60% of itself, and typically moves a centre by 0.1 eV, or by 0.3 for an early metal's d and 0.7 for a metal's p."}, "notes": ["Our DFT code projects the states on free atoms' orbitals, made orthogonal by Löwdin's method, and our own script averages over energy, so counts and shares are approximate.", "A shell's centre is the mean energy of the middle 80% of its filled states, over all its element's atoms, and its marks are the means around their 10% and 90% points. Its count includes its share of the bonds, so a formally empty shell has one too.", "Energies are from the valence-band top, and states are counted down to −12 eV, or −17 for K 3p, Np 6d and Se 4p. A shell may have gaps between its marks, so its centre is a mean and needn't be a level. Weight in a distant band can pull a mark far out, and the centre too.", "In reality the 5f states of Np are much changed by spin–orbit coupling and by correlation, which are left out, so their figures are only a rough guide.", "The shares of the highest filled and the lowest empty state are means over any states that are degenerate with them. Those within 0.3 eV can differ, since a flatter band nearby can outweigh that state.", "The rest of the states lies in shells that aren't named, such as most elements' outer s, or in no orbital, as between the atoms. Most metals' empty p shells aren't projected on, so their neighbours' counts and shares take in part of that weight.", "The empty d shell of Sr is projected on for the shares, and not for the counts.", "The d shells of Sr and Np are wide enough to take in part of the neighbours' states, so their weight in the filled states can be too high.", "These states are calculated without spin–orbit coupling, which would split Se 4p.", "The remaining notes are on the crystal's structure and ground state.", "A partly filled 5f shell has several states in r²SCAN, and a calculation can end in one that is up to 0.1 eV per atom above the lowest, with another gap and another ranking of the magnetic orders.", "The ground state's moments on neptunium are the spins alone, without the orbital moments that spin–orbit coupling brings. The real moments on neptunium, and their order, may be quite different, or they may vanish.", "r²SCAN puts the filled 5f levels of neptunium too high and the empty ones too low, so the real gap may be much wider than r²SCAN's.", "r²SCAN+rVV10 can choose the wrong magnetic order, or give one to a crystal that really has none."], "values": {"filled_shells": {"K 3p": {"electrons_per_atom": 6.0, "centre_eV": -13.03, "lower_mark_eV": -13.1, "upper_mark_eV": -12.9}, "Np 6d": {"electrons_per_atom": 2.5, "centre_eV": null, "lower_mark_eV": null, "upper_mark_eV": -1.4}, "Np 5f": {"electrons_per_atom": 3.9, "centre_eV": -0.85, "lower_mark_eV": -1.3, "upper_mark_eV": -0.1}, "Se 4p": {"electrons_per_atom": 5.0, "centre_eV": -1.26, "lower_mark_eV": -2.3, "upper_mark_eV": -0.4}}, "shares_within_0.3_eV_of_the_valence_band_top_percent": {"Se 4p": 58, "Np 5f": 38, "Sr 4d": 2, "the rest": 2}, "shares_within_0.3_eV_of_the_conduction_band_bottom_percent": {"Np 5f": 50, "Se 4p": 43, "Sr 4d": 3, "the rest": 5}, "shares_of_the_highest_filled_state_percent": {"Se 4p": 49, "Np 5f": 48, "Sr 4d": 1, "Np 6d": 1, "the rest": 2}, "shares_of_the_lowest_empty_state_percent": {"Np 5f": 55, "Se 4p": 34, "Sr 4d": 3, "the rest": 8}}, "structure": {"cell": {"a": 7.6, "b": 13.061, "c": 7.908, "beta": 108.51}, "sites": [["K", "2a", 0, 0, 0], ["K", "4g", 0, 0.3272, 0], ["Sr", "4h", 0, 0.1666, 0.5], ["Np", "2d", 0, 0.5, 0.5], ["Se", "4i", 0.2695, 0, 0.7117], ["Se", "8j", 0.2239, 0.3488, 0.7132]], "relaxed_in": "r²SCAN+rVV10", "starting_structure": "a calculated one from the Alexandria database"}, "ground_state": {"method": "r²SCAN+rVV10", "program": "our DFT code", "energy_above_hull_meV_per_atom": null, "magnetic_order": "antiferromagnetic"}, "notes_on_the_results": {"notes": ["Part of Np 6d lies far down, among the s bands, which pull its lower mark down to −11.4 eV, and can pull its centre too, which comes out at −3.30 eV, so neither is given as a value.", "The highest energy at which K 3p holds most of the states is −12.89 eV, and the next band begins 1.00 eV above that.", "The remaining notes are on the crystal's structure and ground state.", "The f electrons can settle in several states here, and a plain start needn't reach the lowest. So after a first relaxation and search of the magnetic orders, our DFT code searched for it, on coarse settings and with no symmetry imposed. The r²SCAN+rVV10 structure and order were then found again, starting from that search's orbitals. A lower state may still exist, as in a larger cell. The crystal isn't compared with competing phases, since their orbitals weren't searched in that way. The ground state wasn't run with spin–orbit coupling."]}, "run_times": {"this_property": ["Our DFT code, r²SCAN+rVV10 single point with density of states, 2 runs (24 atoms, 36 k-points, 288-point k-mesh for the density of states, spin-polarised): 6.8 to 10 min each on 16 vCPUs (Intel Xeon).", "Of these, the runs added for the analysis of the shells (methods run: r²SCAN+rVV10) used 2.7 vCPU-hours.", "Of these, the runs added for the analysis of the band edges (methods run: r²SCAN+rVV10) used 1.8 vCPU-hours.", "A calculation may also rest on runs that weren't added for it."]}}